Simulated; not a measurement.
{"molecule": "IrH(PF3)2", "what": "How hydridobis(trifluorophosphine)iridium ionises, takes up an electron and breaks into ions, in the gas", "formula": "HF6IrP2", "ligands": {"PF3": "trifluorophosphine"}, "about": "Each species is calculated as one molecule in vacuum, in its lowest form found. Molecules are chosen to fill series, and some have never been made.", "series": ["The ions of MH(PF3)2, in the gas", "The ions of IrH(PF3)ₙ, in the gas", "Ions by the loss of H from MH(PF3)2, in the gas", "Ions by the loss of H from IrH(PF3)ₙ, in the gas", "Ions by the loss of PF3 from MH(PF3)2, in the gas", "Ions by the loss of PF3 from IrH(PF3)ₙ, in the gas"], "method": {"program": "PySCF 2.15.1, with density fitting. Our own code converges most of its orbitals, by direct minimisation, moves the atoms, and does some of its sums in a faster order.", "structures": "Relaxed in ωB97X-D3(BJ) and def2-TZVP (def2-SVP on C and H past 12 atoms), with core potentials beyond Kr, and with diffuse s and p functions for an anion. Differences of its forces gave the harmonic vibrations. Hirshfeld's charges and spins rest on spherical, spin-restricted Hartree–Fock atoms in their ground configurations, with fractional fillings.", "search": "A neutral's shapes, conformers and spins were searched with the learned potential OrbMol-v2, and then with DFT. Each ion was relaxed in its likely spins, first in def2-SVP, from the neutral's structure, from forms that the potential proposed and, with up to 8 atoms, from stretched and bent ones. It's the lowest form that any start reached, even if its bonds changed. Other isomers weren't searched for, and may lie lower.", "energies": "Differences of single points on those structures, with all electrons and scalar relativity (X2C), in x2c-TZVPPall with diffuse s, p and d functions (on H, x2c-TZVPall with a diffuse s). Each electronic state is the lowest found in ωB97X-D3(BJ), and the other methods start from it. Open shells are unrestricted, and so is a singlet where that was found to lower it. The main method is ωB97M-V, whose VV10 term is added after convergence, and B2GP-PLYP is a double hybrid. Each species has the spin that is lowest in ωB97M-V, unless all three other functionals put another lower. PBE0, and r²SCAN more so, tend to spread a hole or an extra electron too widely, which makes such ions too stable. An anion counts only if it holds its electron, in ωB97M-V and at its own structure, since the energy of one that doesn't depends on the basis.", "shared_terms": "Every method's value includes the same spin–orbit shift, from two-component X2C with Boettger's screening, in a split-valence basis, with 30% exact and 70% non-collinear Slater exchange, whose spin part is scaled where a transition metal's spin would otherwise change. In tests that scaling itself lowered a state by up to 0.14 eV (2% of an ionisation energy), and which states had it isn't recorded. The shift can also miss much of a degenerate level's lowering, which matters most in small radicals of heavy metals. Adiabatic values and thresholds are for 0 K, with the same unscaled zero-point energies. Vertical ones have none. An affinity is positive where the anion lies below the neutral.", "neutrals_whose_search_was_refined_in_PBE0-D3(BJ)_in_dft": ["IrH(PF3)2", "Ir(PF3)2", "PF3"]}, "checks_against_measurements": ["On 24 measured vertical ionisation energies of transition metals' compounds (d⁰ and d¹⁰ halides and oxides, metallocenes and two carbonyls), ωB97M-V is off by a mean of 0.22 eV (2.3%), which passes the limit of 5% that was set beforehand, as do its trends. It had no case like this one, so this counts as unchecked.", "On 23 measured adiabatic ionisation energies of transition metals' compounds (small oxides, carbonyls, Cp compounds and three monofluorides), ωB97M-V is off by a mean of 0.22 eV (2.9%), which passes the limit of 5% that was set beforehand, as do its trends. It had no case like this one, so this counts as unchecked.", "On 36 measured adiabatic electron affinities of transition metals' compounds (mostly oxides and carbonyls, with only two halides), ωB97M-V is off by a mean of 0.20 eV (9.8%), which passes the limit of 12% that was set beforehand, as do its trends. It had no case like this one, so this counts as unchecked.", "On 14 measured vertical detachment energies (two thirds of them of metal halides' closed-shell anions), ωB97M-V is off by a mean of 0.13 eV (2.7%), but that is too few to judge. It gave no value for 1 more. Its mean signed error is -2.0%, and its largest is 0.22 eV. Its differences between related molecules are 17% off, and 5 of the 5 that are clearly not zero have the right sign. The other methods' mean errors are PBE0-D3(BJ) 11.1% on 14, r²SCAN-D4 15.0% on 14, B2GP-PLYP-D3(BJ) 5.4% on 14, CCSD(T) 1.2% on 14.", "On 16 measured thresholds of dissociative ionisation (of halomethanes, three hydrides and three carbonyls), ωB97M-V is off by a mean of 0.25 eV (2.1%), which passes the limit of 3% that was set beforehand, as do its trends. It had no case like this one, so this counts as unchecked.", "Vertical affinities and the other thresholds have no check of their own."], "check_of_the_search": "120 of these molecules, of up to 25 atoms, were drawn at random and calculated again from other starts, with twice the search. Of 63 main-group ones, 59 kept their ionisation energies and adiabatic affinity within 0.05 eV (about 0.5% of an ionisation energy), and in 1 a value changed by over 0.2 eV or only one search found the ion. Of 57 with a transition metal, 54 kept their ionisation energies and adiabatic affinity within 0.05 eV (about 0.5% of an ionisation energy), and in none a value changed by over 0.2 eV or only one search found the ion.", "check_in_a_second_code": "Psi4 1.11 repeated ωB97M-V's single points for 56 small molecules drawn at random, from its own first guess and with no search for the electronic state. Of 99 adiabatic ionisation energies and affinities, 88 agree within 0.02 eV (about 0.2% of an ionisation energy, or 1% of an affinity), and 9 differ by over 0.1 eV. In 8 of those Psi4's total energies are the higher, as they would be if it stopped in a higher state. The median difference is 0.3 meV. ", "doubts": ["Some of these results are doubtful; see the notes after them."], "ionisation": {"vertical_ionisation_energy": {"eV": {"ωB97M-V": 8.88, "PBE0-D3(BJ)": 8.96, "r²SCAN-D4": 8.9, "B2GP-PLYP-D3(BJ)": 9.21}, "agreement": "They agree on its sign, and span 0.33 eV (4% of ωB97M-V's).", "of_which_eV": {"spin–orbit": -0.25}}, "adiabatic_ionisation_energy": {"eV": {"ωB97M-V": 7.85, "PBE0-D3(BJ)": 7.94, "r²SCAN-D4": 8.01, "B2GP-PLYP-D3(BJ)": 8.14}, "agreement": "They agree on its sign, and span 0.29 eV (4% of ωB97M-V's).", "of_which_eV": {"zero-point": 0.01, "spin–orbit": -0.13}}, "the_ion's_relaxation_from_the_neutral's_structure_in_ωB97M-V_eV": -1.16, "the_orbital_that_is_emptied_in_ωB97M-V": {"percent_on": {"Ir 5d": 75, "Ir 6s": 10, "P 3p": 7}, "rms_radius_Å": 1.4, "without_that_electron_it_is_a": "doublet"}}, "attachment": {"vertical_electron_affinity": {"eV": {"ωB97M-V": 1.4, "PBE0-D3(BJ)": 1.45, "r²SCAN-D4": 1.5, "B2GP-PLYP-D3(BJ)": 1.5}, "agreement": "They agree on its sign, and span 0.10 eV (7% of ωB97M-V's).", "of_which_eV": {"spin–orbit": 0.02}}, "adiabatic_electron_affinity": {"eV": {"ωB97M-V": 2.1, "PBE0-D3(BJ)": 2.12, "r²SCAN-D4": 2.23, "B2GP-PLYP-D3(BJ)": 2.2}, "agreement": "They agree on its sign, and span 0.13 eV (6% of ωB97M-V's).", "of_which_eV": {"zero-point": 0.07, "spin–orbit": 0.01}}, "anion's_vertical_detachment_energy": {"eV": {"ωB97M-V": 2.67, "PBE0-D3(BJ)": 2.72, "r²SCAN-D4": 2.74, "B2GP-PLYP-D3(BJ)": 2.82}, "agreement": "They agree on its sign, and span 0.15 eV (6% of ωB97M-V's).", "of_which_eV": {"spin–orbit": 0.01}}, "the_ion's_relaxation_from_the_neutral's_structure_in_ωB97M-V_eV": -0.65, "the_extra_electron's_orbital_in_the_relaxed_anion_in_ωB97M-V": {"percent_on": {"Ir 5d": 30, "Ir 6s": 16, "P 3p": 15, "P 3s": 15, "F 2p": 6, "H 1s": 5, "beyond the free atoms' filled and partly filled shells": 12}, "rms_radius_Å": 1.9, "without_that_electron_it_is_a": "singlet"}}, "breaking": {"a_threshold_is": "The least energy that an electron has to bring, for two parts at rest in their lowest forms. An ion can appear later than that, since no barrier or rate of breaking is calculated, and attachment happens only at the molecule's resonances, which aren't calculated either. A negative threshold means that the step gives out energy. To break a bond into neutrals or an ion pair, an electron usually has to excite the molecule first, which can take several eV more than the energy given. Only the breaks that are listed were calculated, and another, such as one within a ligand or the loss of H2 or HX, may need less.", "breaks": [{"parts": [{"species": "Ir(PF3)2", "name": "bis(trifluorophosphine)iridium", "spins": {"Ir(PF3)2": "doublet", "Ir(PF3)2⁺": "singlet", "Ir(PF3)2⁻": "singlet"}, "in_ωB97M-V_eV": {"adiabatic ionisation energy": 7.51, "adiabatic electron affinity": 2.67}}, {"species": "H", "name": "hydrogen atom", "spins": {"H": "doublet", "H⁺": "singlet", "H⁻": "singlet"}, "in_ωB97M-V_eV": {"adiabatic ionisation energy": 13.45, "adiabatic electron affinity": 0.76}}], "thresholds": [{"bond dissociation energy at 0 K": "IrH(PF3)2 → Ir(PF3)2 + H", "eV": {"ωB97M-V": 3.25, "PBE0-D3(BJ)": 3.14, "r²SCAN-D4": 3.18, "B2GP-PLYP-D3(BJ)": 3.13}, "agreement": "They agree on its sign, and span 0.12 eV (4% of ωB97M-V's).", "of_which_eV": {"zero-point": -0.22, "spin–orbit": 0.01}}, {"dissociative ionisation": "e⁻ + IrH(PF3)2 → Ir(PF3)2⁺ + H + 2 e⁻", "eV": {"ωB97M-V": 10.76, "PBE0-D3(BJ)": 10.69, "r²SCAN-D4": 10.73, "B2GP-PLYP-D3(BJ)": 10.69}, "agreement": "They agree on its sign, and span 0.07 eV (1% of ωB97M-V's).", "of_which_eV": {"zero-point": -0.17, "spin–orbit": 0.03}, "dissociation_energy_of_IrH(PF3)2⁺_into_these_in_ωB97M-V_eV": 2.91}, {"dissociative ionisation": "e⁻ + IrH(PF3)2 → Ir(PF3)2 + H⁺ + 2 e⁻", "eV": {"ωB97M-V": 16.71, "PBE0-D3(BJ)": 16.78, "r²SCAN-D4": 16.79, "B2GP-PLYP-D3(BJ)": 16.71}, "agreement": "They agree on its sign, and span 0.08 eV (0% of ωB97M-V's).", "of_which_eV": {"zero-point": -0.22, "spin–orbit": 0.01}, "dissociation_energy_of_IrH(PF3)2⁺_into_these_in_ωB97M-V_eV": 8.85}, {"dissociative attachment": "e⁻ + IrH(PF3)2 → Ir(PF3)2⁻ + H", "eV": {"ωB97M-V": 0.58, "PBE0-D3(BJ)": 0.45, "r²SCAN-D4": 0.45, "B2GP-PLYP-D3(BJ)": 0.16}, "agreement": "They agree on its sign, and span 0.42 eV (72% of ωB97M-V's).", "of_which_eV": {"zero-point": -0.26, "spin–orbit": 0.01}, "dissociation_energy_of_IrH(PF3)2⁻_into_these_in_ωB97M-V_eV": 2.69}, {"dissociative attachment": "e⁻ + IrH(PF3)2 → Ir(PF3)2 + H⁻", "eV": {"ωB97M-V": 2.49, "PBE0-D3(BJ)": 2.56, "r²SCAN-D4": 2.5, "B2GP-PLYP-D3(BJ)": 2.62}, "agreement": "They agree on its sign, and span 0.13 eV (5% of ωB97M-V's).", "of_which_eV": {"zero-point": -0.22, "spin–orbit": 0.01}, "dissociation_energy_of_IrH(PF3)2⁻_into_these_in_ωB97M-V_eV": 4.6}, {"ion pair": "e⁻ + IrH(PF3)2 → Ir(PF3)2⁺ + H⁻ + e⁻", "eV": {"ωB97M-V": 10.0, "PBE0-D3(BJ)": 10.11, "r²SCAN-D4": 10.05, "B2GP-PLYP-D3(BJ)": 10.18}, "agreement": "They agree on its sign, and span 0.18 eV (2% of ωB97M-V's).", "of_which_eV": {"zero-point": -0.17, "spin–orbit": 0.03}}]}, {"parts": [{"species": "IrH(PF3)", "name": "hydrido(trifluorophosphine)iridium", "spins": {"IrH(PF3)": "singlet", "IrH(PF3)⁺": "doublet", "IrH(PF3)⁻": "doublet"}, "in_ωB97M-V_eV": {"adiabatic ionisation energy": 7.82, "adiabatic electron affinity": 2.32}}, {"species": "PF3", "name": "phosphorus trifluoride", "spins": {"PF3": "singlet", "PF3⁺": "doublet", "PF3⁻": "doublet"}, "in_ωB97M-V_eV": {"adiabatic ionisation energy": 11.4, "adiabatic electron affinity": -0.36}}], "thresholds": [{"bond dissociation energy at 0 K": "IrH(PF3)2 → IrH(PF3) + PF3", "eV": {"ωB97M-V": 1.95, "PBE0-D3(BJ)": 2.1, "r²SCAN-D4": 2.15, "B2GP-PLYP-D3(BJ)": 2.06}, "agreement": "They agree on its sign, and span 0.20 eV (10% of ωB97M-V's).", "of_which_eV": {"zero-point": -0.06, "spin–orbit": 0.02}}, {"dissociative ionisation": "e⁻ + IrH(PF3)2 → IrH(PF3)⁺ + PF3 + 2 e⁻", "eV": {"ωB97M-V": 9.78, "PBE0-D3(BJ)": 10.0, "r²SCAN-D4": 10.1, "B2GP-PLYP-D3(BJ)": 10.16}, "agreement": "They agree on its sign, and span 0.38 eV (4% of ωB97M-V's).", "of_which_eV": {"zero-point": -0.05, "spin–orbit": -0.12}, "dissociation_energy_of_IrH(PF3)2⁺_into_these_in_ωB97M-V_eV": 1.92}, {"dissociative ionisation": "e⁻ + IrH(PF3)2 → IrH(PF3) + PF3⁺ + 2 e⁻", "eV": {"ωB97M-V": 13.35, "PBE0-D3(BJ)": 13.28, "r²SCAN-D4": 13.17, "B2GP-PLYP-D3(BJ)": 13.31}, "agreement": "They agree on its sign, and span 0.18 eV (1% of ωB97M-V's).", "of_which_eV": {"zero-point": -0.03, "spin–orbit": 0.02}, "dissociation_energy_of_IrH(PF3)2⁺_into_these_in_ωB97M-V_eV": 5.5}, {"dissociative attachment": "e⁻ + IrH(PF3)2 → IrH(PF3)⁻ + PF3", "eV": {"ωB97M-V": -0.37, "PBE0-D3(BJ)": -0.1, "r²SCAN-D4": -0.04, "B2GP-PLYP-D3(BJ)": -0.16}, "agreement": "They leave its sign open, as one is within 0.05 eV of zero, and span 0.33 eV (89% of ωB97M-V's).", "of_which_eV": {"zero-point": -0.13, "spin–orbit": -0.31}, "dissociation_energy_of_IrH(PF3)2⁻_into_these_in_ωB97M-V_eV": 1.73}, {"dissociative attachment": "e⁻ + IrH(PF3)2 → IrH(PF3) + PF3⁻", "eV": {"ωB97M-V": 2.32, "PBE0-D3(BJ)": 2.3, "r²SCAN-D4": 2.32, "B2GP-PLYP-D3(BJ)": 2.4}, "agreement": "They agree on its sign, and span 0.10 eV (4% of ωB97M-V's).", "of_which_eV": {"zero-point": -0.14, "spin–orbit": 0.02}, "dissociation_energy_of_IrH(PF3)2⁻_into_these_in_ωB97M-V_eV": 4.42}, {"ion pair": "e⁻ + IrH(PF3)2 → IrH(PF3)⁺ + PF3⁻ + e⁻", "eV": {"ωB97M-V": 10.14, "PBE0-D3(BJ)": 10.21, "r²SCAN-D4": 10.27, "B2GP-PLYP-D3(BJ)": 10.5}, "agreement": "They agree on its sign, and span 0.36 eV (4% of ωB97M-V's).", "of_which_eV": {"zero-point": -0.13, "spin–orbit": -0.12}}]}], "notes": ["In ωB97M-V the lowest dissociative ionisation here is e⁻ + IrH(PF3)2 → IrH(PF3)⁺ + PF3 + 2 e⁻, at 9.78 eV. It's the lowest in the other methods too.", "In ωB97M-V the lowest dissociative attachment here is e⁻ + IrH(PF3)2 → IrH(PF3)⁻ + PF3, at -0.37 eV. It's the lowest in the other methods too."]}, "structures": [{"species": "IrH(PF3)2", "spin": "singlet", "in_ωB97X-D3(BJ)": {"parts": [{"part": "Ir", "count": 1, "Hirshfeld_charge_e": -0.08}, {"part": "H", "count": 1, "distances_Å": {"Ir–H": 1.538}, "Hirshfeld_charge_e": 0.0}, {"part": "PF3", "count": 2, "distances_Å": {"Ir–P": 2.175}, "Hirshfeld_charge_e": 0.04}], "angles_degrees": {"H–Ir–P": [85], "P–Ir–P": [141]}, "zero_point_energy_eV": 0.806, "atoms_Å": "Ir 0.000 0.000 0.000; H 0.205 1.512 -0.197; F -2.918 1.267 1.022; P -1.559 0.583 1.400; F -1.100 1.644 2.447; F -2.120 -0.493 2.389; F 3.009 0.043 -1.474; P 2.166 -0.126 -0.162; F 2.925 0.937 0.688; F 2.871 -1.412 0.384"}}, {"species": "IrH(PF3)2⁺", "spin": "doublet", "⟨S²⟩_in_ωB97M-V": 0.75, "spins_relaxed": ["doublet", "quartet"], "starts_relaxed": {"by the learned potential": 22, "by DFT": 4}, "in_ωB97X-D3(BJ)": {"parts": [{"part": "Ir", "count": 1, "Hirshfeld_charge_e": 0.27, "Hirshfeld_spin": 0.97}, {"part": "H", "count": 1, "distances_Å": {"Ir–H": 1.535}, "Hirshfeld_charge_e": 0.04, "Hirshfeld_spin": 0.0}, {"part": "PF3", "count": 2, "distances_Å": {"Ir–P": 2.289}, "Hirshfeld_charge_e": 0.35, "Hirshfeld_spin": 0.01}], "angles_degrees": {"H–Ir–P": [85], "P–Ir–P": [171]}, "zero_point_energy_eV": 0.819, "atoms_Å": "Ir 0.000 0.000 0.000; H -0.431 0.973 1.106; F -2.255 -1.540 1.759; P -0.769 -1.639 1.401; F -0.100 -1.668 2.778; F -0.642 -3.099 0.947; F -0.424 2.907 -1.385; P 0.676 1.874 -1.128; F 1.288 1.699 -2.524; F 1.744 2.702 -0.407"}}, {"species": "IrH(PF3)2⁻", "spin": "doublet", "⟨S²⟩_in_ωB97M-V": 0.76, "starts_relaxed": {"by the learned potential": 18, "by DFT": 3}, "in_ωB97X-D3(BJ)": {"parts": [{"part": "Ir", "count": 1, "Hirshfeld_charge_e": -0.39, "Hirshfeld_spin": 0.68}, {"part": "H", "count": 1, "distances_Å": {"Ir–H": 1.685}, "Hirshfeld_charge_e": -0.16, "Hirshfeld_spin": 0.05}, {"part": "PF3", "count": 1, "distances_Å": {"Ir–P": 2.097}, "Hirshfeld_charge_e": -0.2, "Hirshfeld_spin": 0.11}, {"part": "PF3", "count": 1, "distances_Å": {"Ir–P": 2.141}, "Hirshfeld_charge_e": -0.24, "Hirshfeld_spin": 0.17}], "angles_degrees": {"H–Ir–P": [94, 165], "P–Ir–P": [100]}, "zero_point_energy_eV": 0.733, "atoms_Å": "Ir 0.000 0.000 0.000; H 0.966 0.050 -1.379; F -0.010 3.239 0.086; P 0.600 1.890 0.683; F 0.411 2.330 2.200; F 2.114 2.386 0.596; F -2.863 -1.047 1.211; P -1.380 -0.550 1.542; F -1.854 0.487 2.654; F -1.077 -1.715 2.591"}}], "notes_on_the_results": {"doubts": ["The spin–orbit shift, which is only rough for a transition metal's ions, is 0.31 eV for e⁻ + IrH(PF3)2 → IrH(PF3)⁻ + PF3."]}, "run_times": ["ωB97X-D3(BJ) relaxations of a neutral species, with its vibrations, and its single points in four functionals and with spin–orbit coupling, and its ions at that structure, its Hartree–Fock orbitals and its dipole in small fields, in PySCF, 3 runs (6 to 10 atoms): 708 to 1,825 s each on 8 vCPUs (AMD EPYC).", "search over the ions' shapes, conformers and spins, with the learned potential OrbMol-v2, 4 runs (4 to 10 atoms): 19 to 40 s each on 4 vCPUs (AMD EPYC).", "ωB97X-D3(BJ) relaxations of a cation, with its vibrations, and its single points in four functionals and with spin–orbit coupling, in PySCF, 3 runs (6 to 10 atoms): 370 to 2,408 s each on 8 vCPUs (AMD EPYC, Intel Xeon).", "ωB97X-D3(BJ) relaxations of an anion, with its vibrations, and its single points in four functionals and with spin–orbit coupling, in PySCF, 3 runs (6 to 10 atoms): 685 to 3,321 s each on 8 vCPUs (AMD EPYC).", "ωB97X-D3(BJ) relaxations of a neutral species, with its vibrations, and its single points in four functionals and with spin–orbit coupling, and its ions at that structure, its Hartree–Fock orbitals and its dipole in small fields, in PySCF, 2 runs (1 to 4 atoms): 6 to 63 s each on 4 vCPUs (AMD EPYC).", "ωB97X-D3(BJ) relaxations of a cation, with its vibrations, and its single points in four functionals and with spin–orbit coupling, in PySCF, 2 runs (1 to 4 atoms): 4 to 135 s each on 4 vCPUs (AMD EPYC).", "ωB97X-D3(BJ) relaxations of an anion, with its vibrations, and its single points in four functionals and with spin–orbit coupling, in PySCF, 2 runs (1 to 4 atoms): 4 to 226 s each on 4 vCPUs (AMD EPYC).", "search over shapes, conformers and spins, with the learned potential OrbMol-v2 (6 atoms): 32 s on 4 vCPUs (AMD EPYC)."]}